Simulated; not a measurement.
{"formula": "Cs3CuTeS9", "space_group": "Cmce", "property": "band gap", "method": {"name": "HSE06, without phonons or spin–orbit coupling, but for the values that name the coupling", "program": "dft", "known_error": "In our tests on 80 compounds of Cu or Ag, HSE06 missed the measured gap by 0.35 eV on average, and was usually too narrow."}, "notes": ["The change that spin–orbit coupling makes to the gap is from HSE06 made self-consistent with it.", "Coordinates of k are in the reciprocal axes of the conventional cell."], "structure": {"cell": {"a": 20.984, "b": 13.082, "c": 11.907}, "sites": [["Cs", "8f", 0, 0.0412, 0.1684], ["Cs", "16g", 0.1545, 0.2027, 0.6779], ["Cu", "8d", 0.4311, 0, 0], ["Te", "8f", 0, 0.2342, 0.4209], ["S", "8f", 0, 0.1221, 0.5842], ["S", "16g", 0.0872, 0.159, 0.9532], ["S", "16g", 0.1261, 0.063, 0.3538], ["S", "16g", 0.2093, 0.133, 0.4027], ["S", "16g", 0.2197, 0.0243, 0.0837]], "relaxed_in": "r²SCAN+rVV10", "starting_structure": "a measured one from the Crystallography Open Database"}, "values": {"band_gap_eV": 2.36, "gap_type": "direct", "valence_top_at": "Γ", "conduction_bottom_at": "Γ", "least_direct_gap_eV": 2.36, "band_gap_with_spin_orbit_eV": 2.34, "least_direct_gap_with_spin_orbit_eV": 2.34}, "ground_state": {"method": "r²SCAN+rVV10", "program": "dft", "energy_above_hull_meV_per_atom": 0, "band_gap_eV": 1.5, "band_gap_with_spin_orbit_eV": 1.48, "magnetic_order": "none"}, "notes_on_the_results": {"notes": ["The valence bands are as high at the zone-boundary point k = (1, 0, 0), to within 0.01 eV."]}, "run_times": {"this_property": ["HSE06 single point with band energies (56 atoms, 4 k-points, bands at 3 k-points): 61 s on 32 vCPUs (AMD EPYC).", "HSE06 single point (56 atoms, 4 k-points): 20 s on 32 vCPUs (AMD EPYC).", "HSE06+SOC single point (56 atoms, 4 k-points): 2.8 min on 32 vCPUs (AMD EPYC).", "Together these used 2.2 vCPU-hours."]}}